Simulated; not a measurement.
{"formula": "TiCu5Zn6", "space_group": "Immm", "property": "electric field gradients and quadrupole couplings", "method": {"name": "r²SCAN", "program": "dft", "known_error": "In our tests on 74 crystals, none a known magnet or with a U, 83 quadrupole couplings lay typically 10% from the measured ones, but small ones can be far off, and in four salts with nearly degenerate d orbitals Fe's Mössbauer splittings were mostly 1.6 to 3 times too large."}, "notes": ["The gradients are for atoms at rest. Vzz is the tensor's principal value of largest size. A coupling is the size of eQVzz/h, for the isotope's tabulated quadrupole moment Q (Stone, IAEA, INDC(NDS)-0833, 2021). A site's number counts its element's sites in the structure's order.", "The gradients are those of the magnetic state, whose order, uneven filling of the orbitals or slight distortion can give a site a gradient or an asymmetry that the structure's symmetry forbids. Where it makes a site's atoms differ, the largest is given. An NQR line leaves out the hyperfine field of that order, which would split it."], "caution": "Some of these results are doubtful; see the notes after them.", "values": {"sites": {"Ti": {"Vzz_1e21_V_per_m2": -1.11, "asymmetry": 0.18, "isotope": "49Ti", "quadrupole_coupling_size_MHz": 6.64, "highest_NQR_line_MHz": 1.42}, "Cu1": {"Vzz_1e21_V_per_m2": 0.66, "asymmetry": 0.53, "Vzz_axis": "along c", "isotope": "63Cu", "quadrupole_coupling_size_MHz": 3.5, "highest_NQR_line_MHz": 1.83}, "Cu2": {"Vzz_1e21_V_per_m2": 2.9, "asymmetry": 0.29, "Vzz_axis": "along b", "isotope": "63Cu", "quadrupole_coupling_size_MHz": 15.4, "highest_NQR_line_MHz": 7.81}, "Cu3": {"Vzz_1e21_V_per_m2": 1.51, "asymmetry": 0.09, "Vzz_axis": "along b", "isotope": "63Cu", "quadrupole_coupling_size_MHz": 8.05, "highest_NQR_line_MHz": 4.03}, "Zn1": {"Vzz_1e21_V_per_m2": 2.77, "asymmetry": 0.07, "isotope": "67Zn", "quadrupole_coupling_size_MHz": 8.17, "highest_NQR_line_MHz": 2.45}, "Zn2": {"Vzz_1e21_V_per_m2": -1.57, "asymmetry": 0.35, "isotope": "67Zn", "quadrupole_coupling_size_MHz": 4.63, "highest_NQR_line_MHz": 1.36}}}, "structure": {"cell": {"a": 3.953, "b": 7.047, "c": 11.195}, "sites": [["Ti", "2a", 0, 0, 0], ["Cu", "2d", 0.5, 0, 0.5], ["Cu", "4i", 0, 0, 0.3125], ["Cu", "4j", 0.5, 0, 0.158], ["Zn", "4h", 0, 0.2238, 0.5], ["Zn", "8l", 0, 0.271, 0.1679]], "relaxed_in": "r²SCAN", "starting_structure": "a calculated one from the Alexandria database"}, "ground_state": {"method": "r²SCAN", "program": "dft", "energy_above_hull_meV_per_atom": 54, "magnetic_order": "antiferromagnetic"}, "notes_on_the_results": {"notes": ["By Löwdin's projections, Cu1's d orbitals hold 9.81 electrons, and dxy + dx²−y² − (dxz + dyz)/2 − dz² is 0.00, with z along the axis of Vzz; Cu2's d orbitals hold 9.83 electrons, and dxy + dx²−y² − (dxz + dyz)/2 − dz² is −0.01, with z along the axis of Vzz; Cu3's d orbitals hold 9.76 electrons, and dxy + dx²−y² − (dxz + dyz)/2 − dz² is −0.02, with z along the axis of Vzz. These counts move charge from anions to cations, so they compare only between sites with like neighbours, and to about 0.03 electron. A positive imbalance makes Vzz more positive, but uneven p orbitals, which aren't counted, often outweigh it.", "At Ti, Zn1 and Zn2, a coarser mesh of k-points may change the gradient by up to a quarter, or by 0.04 × 10²¹ V/m² where it is small.", "The remaining notes are on the crystal's structure and ground state.", "Only some starts reach its moments, and DFT often gives such a metal moments that the real one lacks, so this one's may not be real."]}, "run_times": {"this_property": ["r²SCAN single point with electric field gradients, 2 runs (24 atoms, spin-polarised): 80 s (270 k-points) and 2.1 min (616 k-points) on 16 vCPUs (Intel Xeon).", "r²SCAN single point (24 atoms, 270 k-points, spin-polarised): 49 s on 16 vCPUs (AMD EPYC).", "Together these used 69 vCPU-minutes."]}}